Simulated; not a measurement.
{"formula": "YO2", "space_group": "P-1", "property": "magnetic ground state among collinear orders", "method": {"name": "r²SCAN", "program": "dft", "known_error": "On insulators without a U in our tests, it told rightly whether a magnet has a net moment or is an antiferromagnet in 124 of 135, missed measured ordered moments by 0.4 μB on average, and gave an order to 9 of 22 that really have none. Its competing phases and elements may have used one too. Put on one zero, their energies agreed within 0.13 meV per atom in nine of ten, but about one magnetic run in fifty ended in another state."}, "notes": ["The moments are spins alone, and a site's is that within a sphere whose radius is about 0.4 of its atom's shortest bond.", "A label such as O1 counts that element's sites, in the structure's order.", "Where the moments lie on non-metals, the gap in r²SCAN can be far narrower than a hybrid functional's."], "caution": "Some of these results are doubtful; see the notes after them.", "structure": {"cell": {"a": 3.718, "b": 5.601, "c": 6.576, "alpha": 112.44, "beta": 104.65, "gamma": 90.51}, "sites": [["Y", "1a", 0, 0, 0], ["Y", "2i", 0.3454, 0.4235, 0.7033], ["O", "2i", 0.1427, 0.9625, 0.4551], ["O", "2i", 0.1638, 0.376, 0.3205], ["O", "2i", 0.4921, 0.2261, 0.9476]], "relaxed_in": "r²SCAN", "starting_structure": "a calculated one from the Alexandria database"}, "values": {"magnetic_order": "ferromagnetic", "kind_of_order_is_decided_in_this_method": false, "net_moment_μB_per_formula_unit": 0.33, "magnetisation_T": 0.096, "site_moments_μB": {"O1": 0.31}, "list_of_orders": [{"order": "spins opposed in none of the O1–O1 pairs at 2.57 Å, all at 5.56 Å and none at 5.99 Å", "energy_meV_per_magnetic_atom": 0.0}, {"order": "parallel spins", "energy_meV_per_magnetic_atom": 0}, {"order": "spins opposed in none of the O1–O1 pairs at 2.57 Å, all at 5.56 Å and all at 5.99 Å", "energy_meV_per_magnetic_atom": 0.0}, {"order": "spins opposed in none of the O1–O1 pairs at 2.57 Å, none at 5.56 Å and all at 5.99 Å", "energy_meV_per_magnetic_atom": 0.1}]}, "ground_state": {"method": "r²SCAN", "program": "dft", "energy_above_hull_meV_per_atom": 72}, "notes_on_the_results": {"notes": ["By their coarse meshes of k-points, the list's energies can be several meV off.", "Another structure of this formula, one built by analogy with a form of NdO₂, in space group C2/m, lies 71 meV per atom below the crystal.", "The magnetic order is undecided, since the lowest states are too close to rank with confidence. One of them has opposed spins and no net moment, and the values are for another.", "This is the lowest state found from nine collinear starts. The list's distances and energies, per magnetic atom, are from rougher runs with fewer k-points, on the structure relaxed from parallel spins. With the full k-points, and relaxed only where that promised a gain, the best other state lies within 0.1 meV per magnetic atom of it. The gap depends on the order: in r²SCAN and on the same k-points, another state, with opposed spins and no net moment, has a gap that is 0.13 eV wider. The list leaves out further states, from +3.7 up. The atoms that count as magnetic here are 1/3 of the O."]}}